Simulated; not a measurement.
{"step": "O3* → O2* + O*", "covered_by": "O*, 6 in the cell, or 5.9 a nm²", "face": "Ru(0001)", "about": "Part of a network of reactions for the thermal atomic layer deposition of Ru on itself. The slab was cut from the crystal at rev-vdW-DF2's lattice (a = 2.711, c = 4.276 Å), and is 6.4 Å thick, with its lowest 50% of atoms held. In rev-vdW-DF2's tests of this slab with Cl, CO and an adatom, a finer k-mesh than the energies' moved an energy of adsorption by up to 0.01 eV (0.5%), a wider cell (where the site was the same) by 0.01 eV (0.6%), and more held layers by 0.07 eV (3.3%), where the percentages are of those energies' mean size.", "method": "Plane-wave PAW DFT in our DFT code. rev-vdW-DF2 made the structures and vibrations, from starts that learned potentials proposed, and r²SCAN+rVV10, optB88-vdW and RPBE are single points on those structures. optB88-vdW is close kin to rev-vdW-DF2, so their agreement shows little. RPBE has no dispersion, so it binds large fragments too weakly, to the slab and to each other. A star marks what is adsorbed. Energies are electronic, with no zero-point energy unless they say so. PET-MAD ran with D3 dispersion. The slab is Ru64, with its lowest 32 atoms held, in a cell of 1.02 nm² by 22.5 Å, with a dipole correction. Its k-mesh is 2×2 shifted for structures and 3×3 shifted for energies, which are extrapolated from a Gaussian smearing of 0.2 eV. Each energy had a search for lower electronic states. rev-vdW-DF2's also tested for a magnet, and the other methods have spin only where it found one. In a bond or a structure the slab's atoms are marked (s) and the layer's (l), and z is from the slab's highest atom under the layer alone. Atoms count as bonded within 1.22 times the sum of their covalent radii plus 0.1 Å, and hollows of different stacking aren't told apart. Wavenumbers are with the slab held still, so by the reduced mass the stretch of a bond to one of its atoms is too low, by up to about half where that atom is much the lighter. The layer is held still too, so the stretch of a heavy atom's bond to one of its light atoms can be several times too low. The layer's copies are spectators, and whatever the equation names is added to them. Every structure has that same count, which stay whole on the slab but are arranged anew, and its energy is taken against the layer alone, as its own search arranged it, which needn't be the lowest way. What is added can squeeze the spectators into the rest of a small cell, which can cost more than on a wide face at this coverage. Only a metal atom that is added, bare or in a complex, may bond to spectators, and not if one of its ligands is their like. Any other bond to one counts as another species, and so as another step. Whether such a layer would form, or last at a process's temperature, isn't tested here. Each reactant and product is at its lowest found, in a cell of its own with the whole layer. But O3* was sought by landing the free molecule, so a lower form may lie behind a barrier. A path may pass through such a form, and the values still count from the given one.", "the_layer_alone_in_rev-vdW-DF2": {"copies_by_their_bonds": {"O to 3 Ru": 6}}, "search": "The learned potential PET-MAD began 18 scans and 40 guesses with the bonds half made, tried tops in 80 further arrangements of the spectators, and refined the lowest. DFT tried 3 of its lowest paths, and a lower one may exist. Moves between sites, of the spectators too, are taken to be faster than the step.", "known_errors": ["Against 15 barriers of small molecules on Ru, Rh, Ir and NiAl, derived from measurements (three are those of functionals that match molecular beams, one of them RPBE), the mean absolute error was 0.41 eV (46% of the mean size) in rev-vdW-DF2, 0.50 (55%) in r²SCAN+rVV10, 0.35 (39%) in optB88-vdW and 0.16 (18%) in RPBE. On average rev-vdW-DF2 put the 7 from the gas 0.56 eV (77%) too low, the 5 splittings on the surface 0.29 eV (31%) too low and the 3 recombinations 0.28 eV (22%) too high. In rev-vdW-DF2, 29 differences between them of over 0.2 eV (0.87 on average) were 58% off, and 86% had the right sign. So rev-vdW-DF2 missed our pass mark (0.2 eV and 25%, with differences under 50% off and 85% right in sign). RPBE met it. Trends between faces are barely tested. No measured case had a halogen, a precursor or a large ligand, or was on Mo or a silicide.", "That check is of clean faces. Among spectators only two values were checked, water's binding among O on Ru and CO's barrier to burning among O on Rh (with 0.44 of a layer, against the measured 0.5), and the mean absolute error was 0.18 eV (20% of the mean size) in rev-vdW-DF2, 0.33 (37%) in r²SCAN+rVV10, 0.18 (21%) in optB88-vdW and 0.27 (30%) in RPBE. These are too few for a pass.", "A lower arrangement may exist. A fragment that is no step's reactant has seldom had such a start.", "Of 161 random states and tops on covered faces, a search twice as long from another seed found one lower by over 0.1 eV for 29 (18%), by 1.12 eV at most, and only a higher one for 25. It found one for 1 of the 2 that had none.", "In 14 random cases with no spin in the narrower cells, VASP's r²SCAN+rVV10 gave the saddles' heights over their two ends within 0.008 eV of this program's on average (1.0% of their mean size), and 0.04 eV at worst."], "outcome": "On the lowest proposed path DFT found no saddle, and its start relaxed straight to the products. The top is no stationary point: DFT relaxed it with its reacting coordinates held where PET-MAD's path was highest, and with springs on any other bond within the adsorbate that was about to part.", "top_above_the_free_molecule_eV": {"covered": {"r²SCAN+rVV10": -3.5, "optB88-vdW": -3.22, "RPBE": -2.12, "signs": "agree"}}, "top_above_the_products_eV": {"covered": {"r²SCAN+rVV10": 2.7, "optB88-vdW": 2.49, "RPBE": 2.3}}, "rates": {"about": "By transition-state theory, at kT/h over the highest in free energy of the top and the two sides, with no tunnelling, diffusion or count of equivalent paths. Where two fragments meet, a constant is per site, and is to be multiplied by both coverages. The adsorbate's atoms vibrate harmonically on a rigid slab, with imaginary modes and those under 50 cm⁻¹ raised to that, which understates the entropy of what is loosely bound. They leave out the layer's own vibrations and the entropy of its arrangements. The reactants apart have no energy here, so no rise to them is counted.", "°C": [200, 300, 400], "backward": {"rev-vdW-DF2_zero_point_change_to_the_top_eV": -0.04, "rev-vdW-DF2_prefactor_over_the_top_at_300_°C_per_s": "5.1e+13", "log10_rate_constant_per_s": {"rev-vdW-DF2": [-12.6, -7.9, -4.7], "r²SCAN+rVV10": [-14.7, -9.7, -6.2], "optB88-vdW": [-12.5, -7.8, -4.6], "RPBE": [-10.5, -6.2, -3.2], "range": [4.2, 3.5, 3.0], "range_without_RPBE": [2.2, 1.9, 1.6]}}}, "in_rev-vdW-DF2": {"apart": {"O*": "O to 3 Ru", "O2*": "O to 1 Ru; O to 2 Ru"}, "along_the_path": {"top": {"eV_against_the_top_on_the_structures_mesh": 0.0, "parting_O1–O2_Å": 1.57, "bonded": "O to 2 Ru; O to 1 Ru"}, "after": {"eV_against_the_top_on_the_structures_mesh": -1.13, "parting_O1–O2_Å": 2.83, "bonded": "O to 3 Ru; O to 1 Ru"}}, "at_the_top": {"bonds_to_the_slab_Å": {"O1–Ru(s)": [2.06, 2.07], "O3–Ru(s)": [1.97]}, "own_bonds_Å": {"O1–O2": 1.57, "O2–O3": 1.35}, "bader_charge_e": -0.87, "bader_charges_e": {"O1": -0.51, "O2": 0.01, "O3": -0.37}, "work_function_eV": {"the_layer_alone": 5.8, "with_it": 6.07}, "wavenumbers_cm-1": "309i 70 119 168 344 372 440 568 879", "to_the_nearest_spectators_Å": ["O1–O(l) 2.90", "O1–O(l) 2.92", "O3–O(l) 3.38"], "structure_Å": "O1 0.00 0.00 1.61; O2 0.06 1.26 2.55; O3 -0.11 2.41 1.87; Ru(s) -1.29 0.15 0.00; Ru(s) 1.27 0.14 -0.01; Ru(s) -0.01 2.59 -0.09; O(l) 2.66 1.05 1.11; O(l) -2.69 1.03 1.11; O(l) 0.08 5.69 1.11"}}, "notes": ["O3* has no energy on this layer, as no state was found in which both stay whole, with no bond between them that would count as another species."], "run_times": ["a search for a fragment's layers with the learned potential PET-MAD (82 atoms): 707 s on 16 vCPUs (AMD EPYC).", "anneals by molecular dynamics, and relaxations with a learned potential, and not DFT (70 atoms): 83 s on one shared H100.", "relaxations with a learned potential, and not DFT (70 atoms): 1 s on one shared H100.", "rev-vdW-DF2 relaxation of a slab in our DFT code, 4 runs (70 atoms): 28 to 40 s each on 16 vCPUs (AMD EPYC).", "rev-vdW-DF2 single point on a slab in our DFT code, with a search for lower electronic states, 3 runs (70 to 73 atoms): 16 to 370 s each on 16 vCPUs (AMD EPYC).", "a search for a fragment's poses with the learned potential PET-MAD (67 atoms): 125 s on 16 vCPUs (AMD EPYC).", "a search for a fragment's poses among spectators with the learned potential PET-MAD (73 atoms): 361 s on 16 vCPUs (AMD EPYC).", "a search for a step's saddles with the learned potential PET-MAD (73 atoms): 643 s on 16 vCPUs (Intel Xeon).", "rev-vdW-DF2 search for a saddle and its ends in our DFT code, with the learned potential PET-MAD choosing the steps (73 atoms): 1,505 s on 16 vCPUs (AMD EPYC).", "r²SCAN+rVV10 single point on a slab in our DFT code, with a search for lower electronic states, 2 runs (70 to 73 atoms): 106 to 158 s each on 16 vCPUs (AMD EPYC).", "optB88-vdW single point on a slab in our DFT code, with a search for lower electronic states, 2 runs (70 to 73 atoms): 38 to 80 s each on 16 vCPUs (AMD EPYC, Intel Xeon).", "RPBE single point on a slab in our DFT code, with a search for lower electronic states, 2 runs (70 to 73 atoms): 28 to 108 s each on 16 vCPUs (AMD EPYC, Intel Xeon).", "rev-vdW-DF2 force constants of an adsorbate by finite differences in our DFT code (73 atoms): 201 s on 16 vCPUs (AMD EPYC)."]}